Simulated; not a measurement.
{"property": "XPS core-level shifts at a defect", "host": "β-Si₃N₄", "formula": "Si3N4", "space_group": "P6_3/m", "defect": "Tc on a site of Si", "symbol": "Tc_Si(-1)", "charge": -1, "series": ["Core-level shifts of the host's atoms around a guest on a site of Si in β-Si₃N₄"], "method": "Every value is calculated by DFT, and not measured, in the plane-wave PAW program VASP 6.6.1. The cell has 168 sites, on a lattice from r²SCAN in our DFT code, with one mean-value k-point, a cutoff of 410 eV and the PAW files N, Si_GW and Tc_pv. The start is the lowest state of this charge in an earlier search of many sites, shapes and spins, in r²SCAN and HSE06. Its relaxation is in the meta-GGA r²SCAN, as a closed shell. That state's bonds, charges and core levels are used to choose at most three atoms, within 5.5 Å of the defect. On that structure, r²SCAN, the screened hybrid HSE06 and the GGA PBEsol give each one's binding energy as the difference of two total energies (ΔSCF), without and with a whole core hole. Its electron leaves the cell, the valence electrons relax, and the atoms and the other core electrons are held. The hole has no spin, and there is no spin–orbit coupling. Such an energy holds a constant of the PAW file, so only its shift is given, from a reference in the same supercell. Our own code aligns each cell with the perfect one by its far atoms' core levels, and takes out the potential of a charged defect's images, as Kumagai and Oba's point charges (Phys. Rev. B 89, 195205) in the crystal's calculated static permittivity. Bader charges are from critic2, with the smooth valence density summed in the whole density's basins, so they can differ from all-electron ones. The warm-ups start from neutral atoms' density, which in a charged cell draws a harmless warning from VASP's mixer (BRMIX).", "definitions": "A positive shift is to a higher binding energy. It's that between two peaks of one sample, with one Fermi level, in the limit of few defects. A defect that moves the Fermi level also moves all the peaks together, which isn't counted. A charged defect's own potential is counted, with no screening by free carriers or by a nearby defect of the other sign. The initial-state part is from the Kohn–Sham core level in the ground state, and the screening part is the rest, which is negative where the electrons screen the hole better than at the reference. The final state is the one that an SCF with a closed shell reached, and there are no satellites, widths or intensities. Few atoms lie beside a dilute defect, so a shift doesn't show that its peak could be seen. A small v is a vacancy.", "lab_check": "This method missed its lab check, whose mark was a mean miss of 25%. On 36 shifts of a host's atom with one or two known bonds changed, r²SCAN's mean miss was 0.63 eV, or 56% of the measured shifts' mean size (59% in HSE06 and 52% in PBEsol). Of the 34 that were measured at 0.3 eV or more, it gave 33 the right sign and 1 almost no shift, but it gave the smaller shift of Si–H in silicon the wrong sign. All are lines of O, C, Si, Ge or As, so no metal's line was checked, and none was measured at a lone defect in a bulk crystal. They are of the same bond at a surface, at an interface or in a film, where its strain, screening and charge differ. Our shift was too large in 13 of the 14 where our defect was charged (mostly O–H), and too small in 15 of the 22 where it was neutral. On 6 shifts between two forms of a guest, mostly in heavily doped or implanted samples, r²SCAN's mean miss was 2.55 eV (89%), with every sign right. Most of that miss is from two shifts in SiO₂ between forms of opposite charge, which it made about 2.5 times too large.", "known_error": "In our tests in r²SCAN, a cell about twice as large moved 35 shifts at 16 charged defects by a mean 0.02 eV (1.5% of their mean size) and at most 0.08, and 12 shifts at 6 neutral ones by a mean 0.04 eV (6%) and at most 0.15, at a deep defect in silicon. A cutoff of 600 eV with harder PAW files for the light elements moved 20 shifts by a mean 0.01 eV (0.7%). Like atoms' core levels in the perfect cells differ by up to 0.04 eV, and mostly by under 0.01, so a shift of under 0.1 eV means little. Searching 47 defects again, with three times the random moves, found a state that was over 0.1 eV lower at 5 of their 154 stable charges (3%), all in oxides.", "notes": ["Tc's own line isn't given, as this defect is the reference for Tc's other forms in this crystal.", "In our tests on a few gas molecules, the frozen core of this PAW file for Si made Si 2p shifts about 10% larger than all-electron ΔSCF's in PySCF with bonds to F or Cl, and about 20% with bonds to O."], "lines": [{"line": "N 1s", "atom": "N2", "which": "the N whose bonds the defect changes most, or one of several such, which is on or near a site of its own, 1.9 Å from the nearest part of the defect", "neighbours_in_r²SCAN": "2 Si at 1.68 to 1.69 Å and 1 Tc at 1.88 Å", "Bader_charge_in_r²SCAN_e": -1.97, "against": "the line of N on the same kind of site in the perfect crystal", "shift_eV": {"r²SCAN": -1.07, "HSE06": -1.09, "PBEsol": -0.94}, "shift_from_the_mean_line_of_all_its_sites_eV": {"r²SCAN": -1.37, "HSE06": -1.39, "PBEsol": -1.23}, "agreement_between_methods": "The three methods agree on the sign. They span 0.15 eV, or 15% of their mean size.", "parts_in_r²SCAN_eV": {"initial_state": -0.61, "screening": -0.46}, "alignment_and_images_included_in_r²SCAN_eV": -0.37, "reference_sites_in_r²SCAN": [{"share": 0.75, "neighbours": "3 Si at 1.73 to 1.74 Å", "Bader_charge_e": -2.31, "shift_from_the_mean_eV": 0.1}, {"is_this_atom's": true, "share": 0.25, "neighbours": "3 Si at 1.73 Å", "Bader_charge_e": -2.31, "shift_from_the_mean_eV": -0.3}]}, {"line": "N 1s", "atom": "N4", "which": "of the N at and around the defect, the one with the largest initial-state shift, which is on or near a site of its own, 2.0 Å from the nearest part of the defect", "neighbours_in_r²SCAN": "2 Si at 1.66 to 1.67 Å and 1 Tc at 1.97 Å", "Bader_charge_in_r²SCAN_e": -2.06, "against": "the line of N on the same kind of site in the perfect crystal", "shift_eV": {"r²SCAN": -1.69, "HSE06": -1.7, "PBEsol": -1.58}, "shift_from_the_mean_line_of_all_its_sites_eV": {"r²SCAN": -1.59, "HSE06": -1.6, "PBEsol": -1.48}, "agreement_between_methods": "The three methods agree on the sign. They span 0.12 eV, or 7% of their mean size.", "parts_in_r²SCAN_eV": {"initial_state": -1.32, "screening": -0.37}, "alignment_and_images_included_in_r²SCAN_eV": -0.37, "reference_sites_in_r²SCAN": [{"is_this_atom's": true, "share": 0.75, "neighbours": "3 Si at 1.73 to 1.74 Å", "Bader_charge_e": -2.31, "shift_from_the_mean_eV": 0.1}, {"share": 0.25, "neighbours": "3 Si at 1.73 Å", "Bader_charge_e": -2.31, "shift_from_the_mean_eV": -0.3}]}, {"line": "Si 2p", "atom": "Si9", "which": "of the Si at and around the defect, the one with the largest initial-state shift, which is on or near a site of its own, 3.0 Å from the nearest part of the defect", "neighbours_in_r²SCAN": "4 N at 1.66 to 1.76 Å", "Bader_charge_in_r²SCAN_e": 3.09, "against": "the line of Si in the perfect crystal", "shift_eV": {"r²SCAN": -1.0, "HSE06": -0.99, "PBEsol": -0.99}, "agreement_between_methods": "The three methods agree on the sign. They span 0.01 eV, or 1% of their mean size.", "parts_in_r²SCAN_eV": {"initial_state": -0.92, "screening": -0.08}, "alignment_and_images_included_in_r²SCAN_eV": -0.36, "reference_sites_in_r²SCAN": [{"neighbours": "4 N at 1.73 to 1.74 Å", "Bader_charge_e": 3.08}]}], "structure_in_r²SCAN": {"shape": "One Tc lies 0.39 Å from a 4-fold site of Si, with 5 N at 1.88 to 2.58 Å.", "largest_force_eV_per_Å": 0.01, "triplet_above_the_closed_shell_at_this_structure_and_k_point_eV": 0.67, "nearest_and_most_shifted_atoms": {"columns": "atom, x, y and z (Å from the defect's middle), Bader charge (e), and initial-state shift (eV; N 1s and Si 2p) from its own site in the perfect crystal, or for one of the defect's own atoms from its reference", "rows": ["Tc1 0.000 0.000 0.000 +1.31 –", "N2 0.569 1.796 -0.003 -1.97 -0.61", "N3 -0.543 -0.848 -1.695 -2.06 -1.32", "N4 -0.545 -0.849 1.694 -2.06 -1.32", "N5 1.896 -0.901 -0.001 -2.07 -1.15", "N6 -2.152 1.418 -0.001 -2.28 +0.24", "Si7 -0.881 2.639 -0.003 +3.08 -0.56", "Si8 -1.930 -1.756 -1.483 +3.08 -0.82", "Si9 0.336 -0.256 2.973 +3.09 -0.92", "Si10 -1.932 -1.756 1.484 +3.08 -0.82", "Si11 0.337 -0.255 -2.976 +3.09 -0.92", "Si12 2.196 2.253 0.001 +3.09 -0.65", "N13 -1.898 -2.688 0.000 -2.32 -0.51", "N14 0.524 1.487 2.902 -2.31 -0.30", "N15 0.524 1.489 -2.908 -2.31 -0.31", "Si16 2.703 -1.343 1.428 +3.08 -0.80", "Si17 2.702 -1.344 -1.429 +3.08 -0.80"]}, "primitive_cell_Å": ["0.0000 0.0000 -2.9061", "3.8027 -6.5865 0.0000", "-7.6055 0.0000 0.0000"], "supercell_matrix": [[0, 2, 1], [0, 1, -1], [-4, -1, 0]], "nearest_image_Å": 13.2}, "run_times": ["r²SCAN relaxation in VASP, with core levels and a triplet's single point (168 atoms): 553 s on 16 vCPUs (AMD EPYC).", "r²SCAN relaxation of the perfect cell in VASP, with core levels and Bader charges (168 atoms): 447 s on 16 vCPUs (AMD EPYC).", "r²SCAN single point in VASP, and its Bader charges in critic2, 2 runs (168 atoms): 265 to 294 s each on 16 vCPUs (AMD EPYC).", "r²SCAN single points without a core hole and with each, in VASP, from a semilocal warm-up, 3 runs (168 atoms): 382 to 740 s each on 16 vCPUs (AMD EPYC).", "HSE06 single point without a core hole, in VASP, from a semilocal warm-up, 2 runs (168 atoms): 684 to 770 s each on 16 vCPUs (AMD EPYC, Intel Xeon).", "HSE06 single point with a core hole, in VASP, from a semilocal warm-up, 6 runs (168 atoms): 758 to 1,082 s each on 16 vCPUs (AMD EPYC, Intel Xeon).", "PBEsol single points without a core hole and with each, in VASP, from a semilocal warm-up, 3 runs (168 atoms): 148 to 381 s each on 16 vCPUs (Intel Xeon).", "PBEsol single point without a core hole, in VASP, from a semilocal warm-up (168 atoms): 168 s on 16 vCPUs (AMD EPYC)."]}